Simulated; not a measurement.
{"formula": "CaFeF5", "space_group": "P2_1/c", "property": "surface energy and band edges", "of": {"face": "(0 1 0)", "termination": "Ca, with F at 1.22 Å beneath it as cut"}, "method": {"name": "r²SCAN+U (U = 2.5 eV on Fe) on a slab", "program": "dft"}, "notes": ["The cut isn't flat, but goes round some atoms.", "The cut breaks 20.4 Ca–F (2.22 to 2.46 Å) bonds per nm², for the two new faces together.", "With a U, the d or f electrons at a face may have several states, and no other was sought.", "The slab is bare and stoichiometric. A learned potential (PET-OMat) chose its cut and starting positions, from which r²SCAN+U relaxed it, with its middle held.", "The remaining notes are on the crystal's structure and ground state.", "In our tests on five chlorides and bromides, the gap in r²SCAN with a U was up to 1.5 eV too narrow. We have tested no fluoride, whose gap may be several eV too narrow.", "r²SCAN+U can choose the wrong magnetic order, or give one to a crystal that really has none."], "caution": "Some of these results are doubtful; see the notes after them.", "structure": {"cell": {"a": 5.494, "b": 10.118, "c": 7.601, "beta": 109.79}, "sites": [["Ca", "4e", 0.0308, 0.02, 0.2549], ["Fe", "4e", 0.3934, 0.2457, 0.6], ["F", "4e", 0.104, 0.1196, 0.5551], ["F", "4e", 0.1434, 0.1117, 0.0037], ["F", "4e", 0.3254, 0.64, 0.3615], ["F", "4e", 0.3467, 0.2023, 0.3371], ["F", "4e", 0.3867, 0.6004, 0.8089]], "relaxed_in": "r²SCAN+U (U = 2.5 eV on Fe)", "starting_structure": "a measured one from the Crystallography Open Database", "slab": {"atoms": 56, "thickness_A": 20.2, "surface_cell": {"a": 5.49, "b": 7.6, "gamma": 109.8}}}, "values": {"surface_energy_J_per_m2": null, "ionisation_energy_eV": null, "electron_affinity_eV": null}, "ground_state": {"method": "r²SCAN+U", "program": "dft", "energy_above_hull_meV_per_atom": 15, "magnetic_order": "antiferromagnetic"}, "notes_on_the_results": {"notes": ["More than 3.5 Å below the face, neighbouring atoms move 0.5 Å against each other as the slab relaxes, so it may no longer be a piece of this crystal. So its figures are unreliable, and none is given as a value."], "on_the_method": {"known_error": "None applies, since it gives no value."}}, "run_times": {"this_property": ["The learned potential PET-OMat, first guess at the structure, which DFT may not use (28 atoms): 8 s on 4 vCPUs (Intel Xeon).", "The learned potential PET-OMat, screening and relaxations of candidate slabs, 6 runs: from 8 s (at most 96 atoms) to 11 min (at most 96 atoms, 12 faces) on 16 vCPUs, summing to 24 min.", "r²SCAN+U relaxation in a fixed cell, 2 runs (spin-polarised, cell with vacuum): 53 s (56 atoms, 6 k-points, 5 steps) and 3.9 min (168 atoms, 2 k-points, 7 steps) on 16 vCPUs (AMD EPYC).", "r²SCAN+U single point, 2 runs (spin-polarised, cell with vacuum): 29 s (56 atoms, 8 k-points) and 97 s (168 atoms, 2 k-points) on 16 vCPUs (AMD EPYC).", "r²SCAN+U single point, 2 runs (28 atoms, spin-polarised): 49 s (26 k-points) and 2.3 min (32 k-points) on 4 vCPUs.", "r²SCAN+U relaxation in a fixed cell, 5 runs (spin-polarised, cell with vacuum): from 82 s (56 atoms, 9 k-points, 6 steps) to 8.3 min (252 atoms, 2 k-points, 6 steps) on 16 vCPUs (AMD EPYC), summing to 22 min.", "r²SCAN+U single point, 9 runs (spin-polarised): from 15 s (28 atoms, 36 k-points) to 4.5 min (252 atoms, 2 k-points, cell with vacuum) on 16 vCPUs (AMD EPYC), summing to 17 min.", "r²SCAN+U single point with band energies, 4 runs (spin-polarised): from 16 s (28 atoms, 24 k-points, bands at 1 k-point) to 18 min (252 atoms, 2 k-points, bands at 10 k-points, cell with vacuum) on 16 vCPUs (AMD EPYC), summing to 39 min.", "r²SCAN+U single point with band energies (28 atoms, 12 k-points, bands at 1 k-point, spin-polarised): 29 s on 4 vCPUs (AMD EPYC).", "HSE06 single point with band energies (28 atoms, 12 k-points, bands at 3 k-points, spin-polarised): 78 s on 16 vCPUs (AMD EPYC).", "HSE06 single point, 3 runs (spin-polarised, cell with vacuum): from 3.4 min (56 atoms, 6 k-points) to 16 min (168 atoms, 2 k-points) on 16 vCPUs (AMD EPYC), summing to 34 min.", "Together these used 39 vCPU-hours.", "These runs were for 4 cuts of its faces together."]}}